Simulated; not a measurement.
{"formula": "Sb2S3", "space_group": "Pnma", "property": "point defect", "of": {"defect": "interstitial Sb"}, "method": {"name": "HSE06 supercell at one k-point, with the atoms relaxed from where r²SCAN+rVV10 left them after a search in PBEsol, and corrected for its size, with r²SCAN+rVV10's changes of energy in a larger supercell of 120 atoms", "program": "VASP 6.6.1, with our DFT code for the band gap and the permittivities, and pydefect 0.10.1 for the correction", "known_error": "This sort of defect wasn't checked systematically, but donors' levels deeper than 0.1 eV were 0.3 eV from measured ones on average, and anion vacancies' 0.5 eV; those tests had no larger supercell and no relaxation in the hybrid."}, "notes": ["Charges from +3 to −1 were calculated, in a supercell of 60 atoms whose images lie 11.2 Å apart. There, at one mean-value k-point, away from Γ, VASP relaxed 43 defect structures with PBEsol, and then, with r²SCAN+rVV10, the best at each charge that the defect held. A relaxation stops, often at its first step in the second functional, once it is predicted to gain under 4 meV more in the first or 8 meV in the second, and that gain is counted. One that runs out of steps may have up to 50 meV left. The size correction (after Kumagai and Oba) uses a static permittivity of 11 to 123 by axis.", "Each charge's spin was chosen in PBEsol, at a k-point that splits degenerate levels, so a higher one may be the true one. Only its likeliest places were calculated, so a lower one may have been missed. Only the nearest neighbours are listed, so longer bonds may be left out.", "The remaining notes are on the crystal's structure and ground state.", "The gap in r²SCAN+rVV10 is typically 20 to 30% too narrow, by our tests."], "caution": "Some of these results are doubtful; see the notes after them.", "structure": {"cell": {"a": 11.479, "b": 3.842, "c": 11.215}, "sites": [["Sb", "4c", 0.0289, 0.25, 0.1732], ["Sb", "4c", 0.3526, 0.25, 0.965], ["S", "4c", 0.0496, 0.25, 0.6223], ["S", "4c", 0.2045, 0.25, 0.3091], ["S", "4c", 0.376, 0.25, 0.5608]], "relaxed_in": "r²SCAN+rVV10", "starting_structure": "a calculated one from the Materials Project"}, "values": {"host_band_gap_eV": 1.83, "stable_charges": null, "transition_levels": [{"charges": "+3/+1", "above_valence_band_eV": 0.94, "below_conduction_band_eV": 0.89}, {"charges": "+1/-1", "above_valence_band_eV": 1.43, "below_conduction_band_eV": 0.41}]}, "ground_state": {"method": "r²SCAN+rVV10", "program": "our DFT code", "energy_above_hull_meV_per_atom": 0, "magnetic_order": "none"}, "notes_on_the_results": {"notes": ["VASP then relaxed the perfect cell and five of the defect's structures in HSE06, on the same lattice but without dispersion forces. The perfect cell's atoms moved by up to 0.04 Å, which gained 0.25 eV, and the defect's structures were given the same moves beforehand. The valence-band top is the perfect cell's highest level, moved by r²SCAN's step from its k-point to the true top. The gap of 1.83 eV is HSE06's by our DFT code on r²SCAN's structure, plus the 0.01 eV by which relaxing widened it at the cell's k-point. These values leave out spin–orbit coupling, which narrows the ground state's gap by 0.05 eV.", "The study in r²SCAN has these doubts. A separate search, for the crystal's doping limits, found this defect lower in the first supercell, with a formation energy at the valence-band top of −2.26 eV at a charge of +5 and −1.54 eV at +4. So which charges are stable isn't settled, nor is any level or energy that this undercuts. The hybrid started only from its structures, so a level beside a charge of +5 and +4 isn't settled here either.", "With r²SCAN+rVV10, VASP also relaxed the states that are stable or nearly so in a larger supercell, of 120 atoms whose images lie 16.0 Å apart, and corrected them likewise. That changed their energies by +0.12 eV at +3, +0.05 eV at +2, −0.19 eV at +1, −0.01 eV at 0 and −0.01 eV at −1. HSE06 wasn't run in that cell, and its energies at those charges are given the same changes. A still larger cell might move a level by up to as much again, either way.", "As the Fermi level rises through the gap, the defect's charge seems to go from +3 to +1, then −1. (+3/+1) lies 0.94 eV above the valence-band top and 0.89 eV below the conduction-band bottom. It takes more than one electron at once (negative U), and there the charge +2 lies 0.31 eV higher. (+1/−1) lies 1.43 eV above the valence-band top and 0.41 eV below the conduction-band bottom. It takes more than one electron at once (negative U), and there the charge 0 lies 0.32 eV higher.", "Counting from the valence-band top, the study from r²SCAN+rVV10's energies, in HSE06's gap of 1.82 eV on r²SCAN's structure, has (+3/+1) at 0.91 eV; (+1/−1) at 1.31 eV.", "At a charge of +3, it has 4 S at 2.43 to 2.70 Å. At a charge of +1, it has 3 S at 2.41 to 2.78 Å and 1 Sb at 2.83 Å, and one Sb atom has moved 1.5 Å away from it. At a charge of −1, it has 2 S at 2.38 to 2.87 Å, and 2 Sb atoms have moved 1.3 Å away from it.", "The defect's own relaxation in HSE06 gained 0.07 eV at +3, 0.05 eV at +2, 0.09 eV at +1, 0.07 eV at 0 and 0.09 eV at −1.", "The following capture's numbers are only for information, and aren't settled, since one of its two states isn't counted as stable. At a charge of −1 the defect can capture a hole from the valence-band top, which frees 1.11 eV. The atoms then rearrange, by 65.5 amu^½ Å in mass-weighted distance, and give 0.35 eV to phonons, so the emission peaks at 0.76 eV. Of that relaxation, 0.14 eV is the correction for the cell's size, mostly for the ions' polarisation beyond it. The motion and its forces are only those within the cell. An atom moves by 1.5 Å or more, so that distance is too long if a like site lies nearer. By the forces that set off that motion, the phonons' mean energy is 16 meV, and so the Huang–Rhys factor is 22. That makes the band 0.18 eV wide at half its height in the cold, and 0.32 eV at 300 K. The two states' parabolas cross 0.42 eV up, which is the classical barrier to capture without light. Any error in HSE06's gap passes into these energies. This capture is at the level (0/−1), 1.11 eV above the valence-band top and 0.72 eV below the conduction-band bottom. That isn't among the levels above, since the state at a charge of 0 misses being stable by 0.32 eV where it comes nearest. In that state, with one unpaired electron and 47% of the atoms' spin on one Sb, it has 3 S at 2.43 to 2.85 Å and 1 Sb at 2.82 Å, and one Sb atom has moved 1.5 Å away from it.", "The remaining notes are on the crystal's structure and ground state.", "The crystal's relaxation began in space group Pmn2_1 with 20 atoms in the primitive cell, and ended within 0.03 Å of the higher symmetry of space group Pnma.", "Only estimates put some other structures of this formula higher, so one may still be lower. They rest partly on a stored DFT result in ABINIT's r²SCAN, shifted by a fit to the scale of our DFT code's r²SCAN+rVV10, and partly on a structure that a learned potential relaxed, and DFT didn't."]}, "run_times": {"this_property": ["Our DFT code, r²SCAN single point, 2 runs (20 atoms): 13 s (20 k-points) and 20 s (90 k-points) on 4 vCPUs (AMD EPYC).", "Our DFT code, r²SCAN single point with band energies (20 atoms, 20 k-points, bands at 59 k-points): 11 s on 16 vCPUs (AMD EPYC).", "Our DFT code, r²SCAN single point with band energies, 5 runs (20 atoms): from 13 s (20 k-points, bands at 4 k-points) to 18 s (48 k-points, bands at 4 k-points) on 4 vCPUs (AMD EPYC), summing to 80 s.", "Our DFT code, HSE06 single point with band energies (20 atoms, 32 k-points, bands at 2 k-points): 1.9 min on 32 vCPUs (AMD EPYC).", "Our DFT code, r²SCAN DFPT Γ-point phonons, permittivity and Born charges with their ground state (20 atoms, 32 k-points, 32-point k-mesh for the density and further k-points of its own for the field's response): 2.4 min on 16 vCPUs (AMD EPYC).", "Our DFT code, r²SCAN DFPT Γ-point phonons with their ground state (20 atoms, 126 k-points): 2.1 min on 16 vCPUs (AMD EPYC).", "pydefect, finite-size charge corrections, 54 runs: 2 to 4 s each on 4 vCPUs (AMD EPYC), summing to 2.3 min.", "Its runs, timed or not, include those on the perfect crystal, and the semilocal search for the defect's structures."]}}